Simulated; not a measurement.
{"formula": "Zr3N4", "space_group": "I-43d", "property": "core-level shift in X-ray photoemission", "of": {"line": "N 1s", "reference": "TiN, in space group 225"}, "method": {"name": "r²SCAN without spin–orbit coupling, with a core electron taken out of one atom in a supercell of 56 atoms, and the valence electrons relaxed (ΔSCF). Our own script subtracts the reference crystal's result", "program": "VASP 6.6.1, with our DFT code and pydefect 0.10.1 for a charged supercell's images", "known_error": "In our tests on 31 lines of mostly covalent crystals with a gap and no oxygen or halogen, it missed the measured shifts by 0.3 eV on average, usually too high, and by about 0.9 in diamond, AlN and ZnS, while in ionic oxides most shifts were about 1 eV too high."}, "notes": ["The hole leaves the supercell charged. The screening part includes a correction of +0.22 eV for its periodic images, with the electrons' permittivity of 11.2 that our DFT code gives in r²SCAN.", "Counted from the valence band's top, as the known error's measurements of such crystals are too, a shift tells as much of that top as of the atom's charge. Counted from the Fermi level, as most spectra are, the line would lie higher by up to that top's real distance from the conduction band. The top is r²SCAN's, whose error differs between kinds of state, so a small shift between two crystals with unlike tops may be the functional's.", "A positive shift is a higher binding energy than the reference's. The initial-state part is from the level's depth in the ground state, and the screening part is positive where the hole is screened less well than in the reference. Satellites, vibrations and surfaces are left out.", "The level's depth is from the crystal's own cell, and the screening part from two runs of the supercell with the same settings, with the hole and without. There the hole's atom is a species of its own, and the others may have softer PAW files.", "The reference was calculated at its measured structure.", "The remaining notes are on the crystal's structure and ground state.", "The measured crystal that matches it was made under high pressure, and may be only metastable at normal pressure.", "A real form can lie above another if it is made at high pressure or temperature. DFT can also misrank two forms, as r²SCAN puts rutile above anatase, and hcp Co above bcc."], "caution": "The crystal's structure or ground state is in some doubt; see the notes after the results.", "structure": {"cell": {"a": 6.776}, "sites": [["Zr", "12a", 0.375, 0, 0.25], ["N", "16c", 0.0647, 0.0647, 0.0647]], "relaxed_in": "r²SCAN", "starting_structure": "a measured one from the Crystallography Open Database"}, "values": {"binding_energy_from_the_valence_band_top_eV": 395.3, "binding_energy_shift_eV": -1.87, "initial_state_part_eV": -2.1, "screening_part_eV": 0.23, "counted_from": "the valence band's top", "reference_counted_from": "the Fermi level"}, "ground_state": {"method": "r²SCAN", "program": "our DFT code", "energy_above_hull_meV_per_atom": 61, "magnetic_order": "none"}, "notes_on_the_results": {"notes": ["The remaining notes are on the crystal's structure and ground state.", "The crystal lies 61 meV per atom above another structure of this formula, one from the Materials Project in space group Pnma.", "At its size, the gap in r²SCAN is typically 20 to 40% too narrow, by our tests, and can be under half the real one."]}, "run_times": {"this_property": ["Our DFT code, r²SCAN DFPT permittivity and Born charges with their ground state (14 atoms, 6×6×6 k-mesh, 6×6×6 k-mesh for the density and further k-points of its own for the field's response): 10 s on 16 vCPUs (AMD EPYC).", "pydefect, image-charge correction: 2 s on 4 vCPUs (Intel Xeon).", "Its runs, timed or not, include those on its reference."]}}